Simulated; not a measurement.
{"material": "amorphous Al₇₅La₂₅ oxynitride with 11% N", "family": "amorphous high-κ oxides", "design": {"base": "Al", "second": "La", "second_percent": 25, "third": null, "third_percent": 0, "fourth": null, "fourth_percent": 0, "nitrogen": 11}, "nominal_atomic_percent": {"Al": 30.97, "La": 10.32, "N": 6.46, "O": 52.25}, "method": "One cell of this glass, which learned potentials quenched from the melt and DFT then relaxed. One cell's values scatter about the glass's. Springs kept the hot anions from pairing. So fast a quench leaves more disorder than a real glass has, and the composition may really crystallise or unmix. VASP then calculated the cells in r²SCAN+rVV10 at one k-point, without spin. A cell counts as relaxed if no force is over 0.15 eV/Å. A learned potential proposes how the ions follow a strain or a field, and directions in which it slides are pinned. That can leave one cell's modulus a fifth too high. The moduli are Voigt's averages, an upper bound. Neighbours are counted within 1.32 times the cation's usual distance to its three nearest anions, and their means are over the cations. The mean bond length averages each kind of bond's median. The formation energy is from the elements' crystals and molecules, whose runs had their own cutoff and k-meshes, with no correction. The electrons' responses are plain r²SCAN's. The spectrum is of independent electrons on a finer mesh, with the empty bands raised by HSE06's shift. Tauc's line is fitted where α is 30,000 to 200,000 per cm, and no gap is given where it ends well below the cells' lowest transitions. The index is at 633 nm, from ε∞ in a finite field, with that spectrum's dispersion.", "check_against_measurements": {"summary": "Against measurements on dense films and bulk glasses of oxides and oxynitrides, this method's mean error, and its root-mean-square error in a change, were: density 1% low and 5% (45 cases); Young's modulus 18% low and 21% (29 cases); index 1% high and 3% (34 cases); dielectric constant κ 3% low and 37% (76 cases); Tauc gap 13% low and 23% (31 cases, and 1 with no value). Over amorphous materials of all sorts, they were 1% high and 2% for 50 bond lengths, and 1% high and 13% for 53 coordination numbers. No formation energy or thermal conductivity was compared.", "properties": {"density": {"bar": "met", "least_change_taken_as_resolved": "12%"}, "Young's modulus": {"bar": "missed, with an error in a change of 21% (23% among films), against a bar of 11% and 64% for predicting no change", "least_change_taken_as_resolved": "26%"}, "refractive index": {"bar": "missed, with an error in a change of 4.1% among films, against a bar of 3.5% and 19% for predicting no change", "least_change_taken_as_resolved": "7%"}, "dielectric constant κ": {"bar": "missed, with an error in a change of 37% (45% among films), against a bar of 15% and 90% for predicting no change", "least_change_taken_as_resolved": "57%"}, "Tauc gap": {"bar": "missed, with an error in a change of 23%, against a bar of 9% and 39% for predicting no change", "least_change_taken_as_resolved": "26%"}, "mean bond length": {"bar": "missed, with an error in a change of 2.7% among films, against a bar of 2% and 22% for predicting no change", "least_change_taken_as_resolved": "4%"}, "mean coordination number": {"bar": "missed, with an error in a change of 13% (15% among films), against a bar of 10% and 69% for predicting no change", "least_change_taken_as_resolved": "17%"}}}, "atoms_in_the_cell": {"Al": 30, "La": 10, "N": 6, "O": 51}, "density_g_per_cm3": 4.175, "youngs_modulus_gpa": 137.408, "mean_coordination": 4.925, "mean_bond_length_angstrom": 2.057, "formation_energy_ev_per_atom": -3.162, "static_dielectric_constant": 12.636, "refractive_index": 1.84, "tauc_gap_ev": 5.083, "bulk_modulus_gpa": 113.609, "shear_modulus_gpa": 52.914, "electronic_dielectric_constant": 3.312, "hse06_gap_between_levels_at_gamma_ev": 4.449, "failures": [], "structure_from_the_learned_potential": {"cubic_cell_side_angstrom": 10.702, "positions_angstrom": {"Al": [[6.98, 7.095, 7.506], [1.774, 3.369, 0.398], [10.364, 1.09, 9.26], [4.127, 9.348, 5.465], [0.789, 6.256, 0.737], [5.185, 8.835, 9.433], [6.491, 5.55, 2.155], [2.549, 8.772, 10.262], [10.306, 1.167, 3.585], [10.334, 2.177, 1.311], [6.632, 10.269, 7.242], [7.11, 2.535, 3.413], [8.042, 9.562, 10.65], [1.573, 2.365, 5.083], [6.738, 4.622, 8.432], [9.526, 6.521, 5.683], [6.059, 0.109, 4.231], [1.348, 6.873, 3.909], [1.174, 9.722, 5.251], [6.675, 4.977, 5.225], [8.951, 9.44, 5.366], [9.942, 4.145, 9.457], [4.243, 6.144, 6.43], [8.433, 6.346, 10.561], [1.275, 5.045, 6.794], [7.691, 1.971, 9.043], [2.045, 2.357, 8.087], [7.176, 7.761, 4.296], [7.635, 0.989, 1.552], [2.629, 10.419, 7.967]], "La": [[10.22, 8.547, 8.42], [4.242, 7.915, 2.133], [5.009, 2.485, 6.382], [2.737, 0.65, 2.571], [3.92, 5.337, 9.648], [4.668, 1.536, 10.038], [9.622, 4.665, 3.015], [3.801, 4.295, 3.035], [9.41, 3.189, 6.456], [10.338, 9.107, 2.058]], "N": [[0.562, 5.983, 5.331], [6.539, 4.248, 3.455], [8.75, 2.202, 2.449], [0.417, 0.671, 1.972], [10.691, 2.632, 10.257], [1.435, 3.195, 6.642]], "O": [[7.157, 9.475, 4.478], [8.85, 8.015, 10.595], [4.77, 4.788, 5.4], [2.642, 3.184, 9.499], [3.216, 2.557, 1.226], [6.428, 1.108, 8.127], [6.179, 8.648, 7.968], [4.97, 5.532, 1.287], [3.185, 2.45, 4.359], [2.811, 5.682, 7.406], [2.647, 9.903, 6.249], [6.796, 1.684, 4.941], [3.997, 10.086, 9.11], [8.614, 5.059, 5.126], [2.899, 6.378, 3.237], [10.585, 9.105, 6.2], [7.99, 5.558, 1.325], [6.696, 6.754, 5.668], [8.202, 3.723, 9.108], [10.538, 4.79, 7.927], [6.362, 7.16, 2.907], [10.59, 2.74, 4.432], [6.193, 1.133, 2.608], [2.08, 5.151, 0.416], [0.665, 3.546, 1.887], [4.137, 7.663, 5.619], [1.216, 0.682, 4.646], [3.5, 1.4, 7.753], [3.082, 9.709, 0.983], [1.174, 0.805, 8.41], [9.473, 10.374, 9.837], [9.155, 1.614, 8.108], [1.434, 8.677, 3.846], [9.589, 10.415, 4.103], [8.266, 9.892, 6.909], [7.196, 1.49, 10.643], [4.036, 7.694, 10.18], [5.484, 3.547, 9.075], [5.348, 10.535, 6.029], [10.08, 5.599, 10.485], [7.354, 6.167, 9.182], [0.274, 6.549, 2.422], [6.318, 9.467, 10.546], [6.969, 3.986, 6.749], [8.783, 7.081, 7.197], [8.962, 7.745, 4.482], [1.778, 9.014, 8.7], [1.167, 7.881, 0.262], [4.468, 9.912, 3.776], [5.475, 6.003, 7.766], [8.274, 10.095, 1.581]]}}, "structure_relaxed_by_dft": {"cubic_cell_side_angstrom": 10.721, "positions_angstrom": {"Al": [[6.994, 7.105, 7.506], [1.785, 3.361, 0.405], [10.38, 1.097, 9.261], [4.134, 9.358, 5.488], [0.805, 6.269, 0.756], [5.195, 8.849, 9.437], [6.494, 5.564, 2.156], [2.574, 8.802, 10.283], [10.3, 1.171, 3.594], [10.361, 2.166, 1.312], [6.635, 10.283, 7.26], [7.119, 2.536, 3.415], [8.071, 9.578, 10.646], [1.556, 2.361, 5.104], [6.759, 4.638, 8.448], [9.545, 6.545, 5.676], [6.062, 0.11, 4.238], [1.34, 6.878, 3.925], [1.182, 9.734, 5.255], [6.694, 4.985, 5.231], [8.947, 9.46, 5.361], [9.977, 4.158, 9.49], [4.259, 6.15, 6.446], [8.458, 6.356, 10.571], [1.289, 5.063, 6.822], [7.693, 2.0, 9.052], [2.059, 2.365, 8.105], [7.17, 7.775, 4.303], [7.641, 0.993, 1.542], [2.621, 10.438, 7.979]], "La": [[10.235, 8.57, 8.406], [4.204, 7.916, 2.159], [5.026, 2.486, 6.399], [2.732, 0.655, 2.589], [3.933, 5.334, 9.675], [4.694, 1.51, 10.062], [9.617, 4.661, 2.994], [3.811, 4.284, 3.035], [9.43, 3.253, 6.494], [10.337, 9.12, 2.072]], "N": [[0.57, 6.014, 5.369], [6.574, 4.261, 3.462], [8.77, 2.2, 2.447], [0.415, 0.66, 1.983], [0.002, 2.633, 10.277], [1.451, 3.214, 6.658]], "O": [[7.158, 9.489, 4.483], [8.881, 8.028, 10.609], [4.789, 4.788, 5.414], [2.658, 3.169, 9.532], [3.233, 2.536, 1.23], [6.442, 1.103, 8.143], [6.167, 8.654, 7.958], [4.967, 5.536, 1.292], [3.164, 2.454, 4.357], [2.834, 5.689, 7.432], [2.645, 9.904, 6.265], [6.785, 1.689, 4.94], [3.982, 10.084, 9.123], [8.631, 5.079, 5.115], [2.881, 6.357, 3.248], [10.59, 9.128, 6.186], [7.992, 5.576, 1.316], [6.712, 6.759, 5.673], [8.236, 3.746, 9.122], [10.591, 4.813, 7.971], [6.351, 7.174, 2.912], [10.582, 2.735, 4.463], [6.206, 1.126, 2.609], [2.084, 5.146, 0.419], [0.677, 3.527, 1.899], [4.148, 7.67, 5.633], [1.196, 0.677, 4.661], [3.508, 1.395, 7.766], [3.127, 9.756, 0.982], [1.18, 0.813, 8.423], [9.5, 10.395, 9.848], [9.165, 1.633, 8.121], [1.446, 8.684, 3.849], [9.575, 10.438, 4.095], [8.266, 9.898, 6.91], [7.203, 1.542, 10.666], [4.055, 7.709, 10.196], [5.513, 3.546, 9.098], [5.353, 10.553, 6.041], [10.11, 5.608, 10.531], [7.384, 6.185, 9.186], [0.261, 6.549, 2.44], [6.348, 9.541, 10.494], [6.999, 3.998, 6.762], [8.799, 7.092, 7.193], [8.965, 7.765, 4.476], [1.76, 9.037, 8.735], [1.229, 7.897, 0.325], [4.464, 9.924, 3.79], [5.495, 5.996, 7.776], [8.277, 10.116, 1.56]]}}, "run_times": ["melt and quench on the learned potential PET-MAD-S 1.6 (with VASP's single points, to correct its pressure), 6 runs (97 to 104 atoms): 4,636 to 6,565 s each on 4 vCPUs (AMD EPYC).", "r²SCAN+rVV10 relaxation in VASP, 6 runs (97 to 104 atoms): 419 to 1,112 s each on 16 vCPUs (AMD EPYC).", "r²SCAN response to a field in VASP, 4 runs (97 to 99 atoms): 1,559 to 2,172 s each on 16 vCPUs (AMD EPYC).", "r²SCAN+rVV10 force constants in VASP, 4 runs (97 to 99 atoms): 809 to 1,586 s each on 16 vCPUs (AMD EPYC).", "r²SCAN+rVV10 elastic constants in VASP, 6 runs (97 to 104 atoms): 802 to 1,456 s each on 16 vCPUs (AMD EPYC, Intel Xeon).", "HSE06 levels in VASP, 4 runs (97 to 99 atoms): 167 to 369 s each on 16 vCPUs (AMD EPYC).", "r²SCAN optical spectrum in VASP, 4 runs (97 to 99 atoms): 747 to 1,048 s each on 16 vCPUs (AMD EPYC)."]}